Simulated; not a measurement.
{"formula": "GdNiO3", "space_group": "Pnma", "property": "core-level binding energy in X-ray photoemission", "of": {"line": "O 1s"}, "method": {"name": "r²SCAN+U (U = 2.4 eV on Ni) without the valence electrons' spin–orbit coupling, with a core electron lifted to the Fermi level on one atom in a supercell of 40 atoms, and the valence electrons relaxed (ΔSCF)", "program": "dft", "known_error": "We have set no line with a U against a measurement. Without one, r²SCAN's own energies in crystals with a gap were usually too high, by up to 1.3 eV for a 1s line and 3.8 for others."}, "notes": ["The spins were started in the crystal's ferromagnetic order.", "The sites of O are numbered as the structure lists them, and a value without a site is the mean over its atoms.", "The energies are the calculation's own, with no measured line to set their scale. In the supercell, the DFT code's search for a lower state of the electrons was off. Satellites, vibrations and surfaces are left out.", "The remaining notes are on the crystal's structure and ground state.", "r²SCAN+U can choose the wrong magnetic order, or give one to a crystal that really has none."], "caution": "Some of these results are doubtful; see the notes after them.", "structure": {"cell": {"a": 5.493, "b": 7.51, "c": 5.261}, "sites": [["Gd", "4c", 0.064, 0.25, 0.4844], ["Ni", "4a", 0, 0, 0], ["O", "4c", 0.4779, 0.25, 0.5901], ["O", "8d", 0.2017, 0.5467, 0.7018]], "relaxed_in": "r²SCAN+U (U = 2.4 eV on Ni)", "starting_structure": "a calculated one from the Materials Project"}, "values": {"binding_energy_from_the_fermi_level_eV": 527.84, "binding_energy_from_the_fermi_level_by_site_eV": {"O1": 527.85, "O2": 527.83}, "counted_from": "the Fermi level"}, "ground_state": {"method": "r²SCAN+U", "program": "dft", "energy_above_hull_meV_per_atom": 0, "magnetic_order": "ferromagnetic", "kind_of_order_is_decided_in_this_method": false}, "notes_on_the_results": {"notes": ["A magnetic oxide or halide that has no gap here may be a false metal, whose orbitals can rearrange throughout the supercell once the hole lowers the symmetry, and so make the hole too cheap. A cell of 20 atoms gives the same cost within 0.1 eV, which shows no sign of such a rearrangement. It doesn't tell whether the real crystal has a gap.", "The remaining notes are on the crystal's structure and ground state.", "Learned potentials relaxed some other structures of this formula and put them higher, and DFT didn't calculate them, so one may still be lower.", "The magnetic order is undecided, since the lowest states are too close to rank with confidence.", "The crystal comes out as a metal with its U, which suits insulators: a U favours moments, and an order of charges or orbitals that would open a gap can be missed."]}, "run_times": {"this_property": ["r²SCAN+U single point (20 atoms, 128 k-points, spin-polarised): 14 s on 16 vCPUs (AMD EPYC).", "r²SCAN+U single point (20 atoms, 96 k-points, spin-polarised): 37 s on 4 vCPUs (AMD EPYC).", "r²SCAN+U ΔSCF core-level binding energy from a ground state and a core-hole run, 4 runs (spin-polarised): from 1.8 min (20 atoms, 96 k-points) to 7.4 min (40 atoms, 4×4×4 k-mesh) on 16 vCPUs (AMD EPYC), summing to 16 min.", "r²SCAN single point (20 atoms, 128 k-points, spin-polarised): 19 s on 16 vCPUs (AMD EPYC).", "r²SCAN ΔSCF core-level binding energy from a ground state and a core-hole run, 2 runs (40 atoms, 4×4×4 k-mesh, spin-polarised): 4.5 to 7.5 min each on 16 vCPUs (AMD EPYC).", "Together these used 7.6 vCPU-hours."]}}